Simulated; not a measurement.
{"formula": "Y3RhPd2In2Sn", "space_group": "Amm2", "property": "orbital make-up of the electronic states", "method": {"name": "r²SCAN, with Löwdin's projections of the states", "program": "our DFT code", "known_error": "In our tests on 61 crystals, our DFT code and VASP agreed within 0.05 eV on a centre and 1 point on a share nine times in ten, but another choice of orbitals often changes a share by 10 to 60% of itself, and typically moves a centre by 0.1 eV, or by 0.3 for an early metal's d and 0.7 for a metal's p."}, "notes": ["Our DFT code projects the states on free atoms' orbitals, made orthogonal by Löwdin's method, and our own script averages over energy, so counts and shares are approximate.", "A shell's centre is the mean energy of the middle 80% of its filled states, over all its element's atoms, and its marks are the means around their 10% and 90% points. Its count includes its share of the bonds, so a formally empty shell has one too.", "Energies are from the Fermi level, and states are counted down to −12 eV, or −17 for Y 4d, In 5s, In 5p, Sn 5s and Sn 5p. A shell may have gaps between its marks, so its centre is a mean and needn't be a level. Weight in a distant band can pull a mark far out, and the centre too.", "Densities of states are of both spins, and are converged to about 5%, except beside narrow peaks and in dips. Those at the Fermi level are averaged over about 0.1 eV, so beside a steep edge they take in its tail.", "The rest of the states lies in shells that aren't named, such as most elements' outer s, or in no orbital, as between the atoms. Most metals' empty p shells aren't projected on, so their neighbours' counts and shares take in part of that weight.", "The d shell of Y is wide enough to take in part of the neighbours' states, so its weight in the filled states and at the Fermi level can be too high.", "These states are calculated without spin–orbit coupling, which would split In 5p and Sn 5p."], "structure": {"cell": {"a": 3.797, "b": 13.293, "c": 7.672}, "sites": [["Y", "2a", 0, 0, 0], ["Y", "4d", 0, 0.2014, 0.3955], ["Rh", "2a", 0, 0, 0.5891], ["Pd", "4e", 0.5, 0.1661, 0.0991], ["In", "4e", 0.5, 0.1294, 0.7279], ["Sn", "2b", 0.5, 0, 0.3391]], "relaxed_in": "r²SCAN", "starting_structure": "a calculated one from the Open Quantum Materials Database"}, "values": {"filled_shells": {"Y 4d": {"electrons_per_atom": 2.0, "centre_eV": -2.29, "lower_mark_eV": -5.6, "upper_mark_eV": -0.2}, "Rh 4d": {"electrons_per_atom": 8.5, "centre_eV": -2.25, "lower_mark_eV": -3.8, "upper_mark_eV": -0.9}, "Pd 4d": {"electrons_per_atom": 9.3, "centre_eV": -3.36, "lower_mark_eV": -4.0, "upper_mark_eV": -2.4}, "In 5s": {"electrons_per_atom": 1.1, "centre_eV": -5.83, "lower_mark_eV": -7.3, "upper_mark_eV": -2.1}, "In 5p": {"electrons_per_atom": 2.2, "centre_eV": -2.32, "lower_mark_eV": -5.2, "upper_mark_eV": -0.3}, "Sn 5s": {"electrons_per_atom": 1.3, "centre_eV": -7.84, "lower_mark_eV": -9.0, "upper_mark_eV": -3.5}, "Sn 5p": {"electrons_per_atom": 2.8, "centre_eV": -2.81, "lower_mark_eV": -5.0, "upper_mark_eV": -0.5}}, "states_at_the_fermi_level_per_eV_per_atom": 0.71, "mean_states_per_eV_per_atom_in_ranges_from_the_fermi_level": {"−1.5 to 0 eV": 0.58, "−0.3 to 0 eV": 0.71, "0 to 0.3 eV": 0.58, "0 to 1.5 eV": 0.43}, "shares_at_the_fermi_level_percent": {"Y 4d": 42, "In 5p": 25, "Rh 4d": 10, "Sn 5p": 8, "Pd 4d": 4, "In 5s": 1, "the rest": 10}, "states_at_the_fermi_level_per_eV_per_atom_of_its_element": {"Y 4d": 0.91, "Rh 4d": 0.64, "Pd 4d": 0.14, "In 5s": 0.02, "In 5p": 0.79, "Sn 5s": 0.023, "Sn 5p": 0.48}}, "ground_state": {"method": "r²SCAN", "program": "our DFT code", "energy_above_hull_meV_per_atom": 6, "magnetic_order": "none"}, "notes_on_the_results": {"notes": ["Within 1.5 eV of the Fermi level the density of states, per eV and atom and averaged over about 0.1 eV, is highest (0.74) at −0.10 eV. Within 1.5 eV of the Fermi level it is lowest (0.27) at +0.85 eV."]}, "run_times": {"this_property": ["Our DFT code, r²SCAN single point with density of states (9 atoms, 324 k-points, 1,700-point k-mesh for the density of states): 55 s on 16 vCPUs (AMD EPYC)."]}}